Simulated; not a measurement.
{"formula": "AgZnInSe3", "space_group": "Cm", "property": "point defect", "of": {"defect": "N on Se's site", "site": ["Se", "2a", 0.1792, 0, 0.9424]}, "method": {"name": "DD-RSH-CAM supercell at one k-point, with the atoms held where r²SCAN+rVV10 left them after a search in PBEsol, and corrected for its size", "program": "VASP 6.6.1, with our DFT code for the band gap and the permittivities, and pydefect 0.10.1 for the correction", "known_error": "Four deep acceptors' levels were 0.4 to 1.2 eV deeper than measured."}, "notes": ["Those differ slightly, which adds to the error of any difference between the runs, and can by itself fail a check.", "Only the nearest neighbours are listed, so longer bonds may be left out.", "A shallow level's depth isn't the hybrid's own, since the model takes its mass and permittivity from the study in r²SCAN.", "The remaining notes are on the crystal's structure and ground state.", "r²SCAN+rVV10 puts Cu's and Ag's filled d levels too high, so such a compound's gap is typically 0.6 to 1.1 eV too narrow, and can close."], "caution": "Some of these results are doubtful; see the notes after them.", "values": {"host_band_gap_eV": 1.35, "stable_charges": [0, -1], "transition_levels": [{"charges": "0/-1", "above_valence_band_eV": 0.11, "below_conduction_band_eV": 1.24, "kind": "shallow acceptor"}]}, "structure": {"cell": {"a": 13.861, "b": 4.132, "c": 5.985, "beta": 115.6}, "sites": [["Ag", "2a", 0, 0, 0], ["Zn", "2a", 0.3405, 0, 0.3465], ["In", "2a", 0.6696, 0, 0.6629], ["Se", "2a", 0.1792, 0, 0.9424], ["Se", "2a", 0.496, 0, 0.2661], ["Se", "2a", 0.8344, 0, 0.5642]], "relaxed_in": "r²SCAN+rVV10", "starting_structure": "a calculated one, made by putting other elements into a structure from the Materials Project or the Crystallography Open Database and relaxing it with the learned potential PET-OMat"}, "ground_state": {"method": "r²SCAN+rVV10", "program": "our DFT code", "energy_above_hull_meV_per_atom": 18, "magnetic_order": "none"}, "notes_on_the_results": {"notes": ["Charges from +1 to −1 were calculated, in a supercell of 48 atoms whose images lie 10.2 Å apart. There, at one mean-value k-point, away from Γ, VASP relaxed 13 defect structures with PBEsol, and then, with r²SCAN+rVV10, the best at each charge that the defect held. A relaxation stops, often at its first step in the second functional, once it is predicted to gain under 4 meV more in the first or 8 meV in the second, and that gain is counted. One that runs out of steps may have up to 50 meV left. The size correction (after Kumagai and Oba) uses a static permittivity of 9.7 to 10.5 by axis, from our DFT code's perturbation theory with r²SCAN. That functional gives this crystal a direct gap of only 0.42 eV, so the permittivity is a rough one, from a coarse k-mesh that avoids the points of high symmetry. Of three sites it is on the one that is lowest at a charge of −1, by 0.13 and 0.49 eV in PBEsol. Its other charges were started only there, and on another site its levels may differ.", "VASP then ran DD-RSH-CAM on two of the defect's structures and on the perfect cell, with the atoms held. Those are the states that were stable in r²SCAN or might become so, and the hybrid hasn't tested any other charge. The valence-band top is the perfect cell's highest level, moved by r²SCAN's step from its k-point to the true top, and the gap of 1.3 eV is DD-RSH-CAM's by our DFT code. DD-RSH-CAM's share of exact exchange falls from 100% at short range to 13% at long range, which is the inverse of the crystal's electronic permittivity, and is half way between at 0.4 Å.", "As the Fermi level rises through the gap, the defect's charge goes from 0 to −1. (0/−1) is shallow: no deeper state of its hole was found, and a hydrogen-like model with a calculated band mass of 0.82 free-electron masses binds it by roughly 0.11 eV. No positive state was found to be stable in the gap.", "Counting from the valence-band top, the study from r²SCAN+rVV10's energies, in HSE06's gap of 1.0 eV, has (0/−1) shallow, about 0.11 eV from the valence-band top by a hydrogen-like model.", "At a charge of −1, it has 1 Zn at 1.96 Å, 2 In at 2.14 Å and 1 Ag at 2.25 Å, where Se had 1 Zn at 2.48 Å, 2 In at 2.63 Å and 1 Ag at 2.65 Å.", "At a charge of 0, DD-RSH-CAM leaves a force of 0.8 eV/Å, net of any in the perfect cell, on an atom of a localised state that misses being stable by 0.10 eV, so that state might gain up to some tenths of an eV by relaxing."]}, "run_times": {"this_property": ["Our DFT code, r²SCAN DFPT permittivity and Born charges with their ground state (6 atoms, 243 k-points, further k-points of its own for the field's response): 76 s on 16 vCPUs (AMD EPYC).", "Our DFT code, RPA@r²SCAN dielectric matrix at one q-point with its ground state (6 atoms, 6 k-points, 645 empty bands, 150 eV screening cutoff): 22 s on 16 vCPUs (AMD EPYC).", "Our DFT code, DD-RSH-CAM single point (6 atoms, 135 k-points): 1.9 min on 16 vCPUs (AMD EPYC).", "Our DFT code, DD-RSH-CAM's screened stand-in single point with band energies (6 atoms, 135 k-points, bands at 1 k-point): 2.4 min on 16 vCPUs (AMD EPYC).", "Our DFT code, r²SCAN single point, 2 runs (6 atoms): 14 s (64 k-points) and 22 s (243 k-points) on 4 vCPUs (AMD EPYC).", "Our DFT code, r²SCAN single point with band energies (6 atoms, 144 k-points, bands at 283 k-points): 15 s on 16 vCPUs (AMD EPYC).", "Our DFT code, r²SCAN single point with band energies, 2 runs (6 atoms): 9 s (135 k-points, bands at 4 k-points) and 14 s (144 k-points, bands at 10 k-points) on 4 vCPUs (AMD EPYC).", "Our DFT code, HSE06 single point with band energies (6 atoms, 135 k-points, bands at 1 k-point): 85 s on 16 vCPUs (AMD EPYC).", "Our DFT code, HSE06 single point (6 atoms, 135 k-points): 72 s on 16 vCPUs (AMD EPYC).", "Our DFT code, r²SCAN DFPT permittivity and Born charges with their ground state (6 atoms, 48 k-points): 2.8 min on 4 vCPUs (AMD EPYC).", "Our DFT code, r²SCAN DFPT Γ-point phonons with their ground state (6 atoms, 48 k-points): 4.2 min on 16 vCPUs (AMD EPYC).", "pydefect, finite-size charge corrections, 13 runs: 2 to 3 s each on 4 vCPUs, summing to 29 s.", "Its runs, timed or not, include those on the perfect crystal, and the semilocal search for the defect's structures."]}}